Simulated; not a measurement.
{"formula": "C10H6Br2Cl4CuN2", "space_group": "C2/c", "property": "magnetic ground state among collinear orders", "method": {"name": "r²SCAN+rVV10", "program": "dft", "known_error": "On insulators without a U in our tests, it told rightly whether a magnet has a net moment or is an antiferromagnet in 124 of 135, missed measured ordered moments by 0.4 μB on average, and gave an order to 9 of 22 that really have none. Its competing phases and elements may have used any of our builds. Put on one zero, their energies agreed within 0.13 meV per atom in nine of ten, but about one magnetic run in fifty ended in another state."}, "notes": ["The moments are spins alone, and a site's is that within a sphere whose radius is about 0.4 of its atom's shortest bond.", "A label such as Cl2 counts that element's sites, in the structure's order.", "r²SCAN binds monovalent Cu in halides too weakly against divalent Cu and the metal, by 0.3 to 0.5 eV for each Cu atom in our tests against measurement. So it makes the real CuCl, CuBr and CuI unstable, and halides with less Cu too stable.", "Without a U, the gap in r²SCAN+rVV10 of a compound with moments on an open d shell can be several times too narrow."], "caution": "Some of these results are doubtful; see the notes after them.", "values": {"magnetic_order": "antiferromagnetic", "kind_of_order_is_decided_in_this_method": true, "net_moment_μB_per_formula_unit": 0.0, "site_moments_μB": {"Cu": [0.59, -0.59], "N": [0.05, -0.05], "Cl2": [0.09, -0.09]}, "list_of_orders": [{"order": "the ground state's order (spins opposed in half of the Cu–Cu pairs at 7.49 Å and all at 8.27 Å)", "energy_meV_per_magnetic_atom": -1.6}, {"order": "spins opposed in half of the Cu–Cu pairs at 7.49 Å and half at 8.27 Å", "energy_meV_per_magnetic_atom": -1.6}, {"order": "spins opposed in half of the Cu–Cu pairs at 7.49 Å and none at 8.27 Å", "energy_meV_per_magnetic_atom": -1.6}, {"order": "spins opposed in all of the Cu–Cu pairs at 7.49 Å and all at 8.27 Å", "energy_meV_per_magnetic_atom": -0.2}, {"order": "parallel spins", "energy_meV_per_magnetic_atom": 0}]}, "structure": {"cell": {"a": 7.952, "b": 12.697, "c": 14.534, "beta": 91.54}, "sites": [["Cu", "4e", 0, 0.2034, 0.25], ["C", "8f", 0.0022, 0.2555, 0.9257], ["C", "8f", 0.059, 0.3156, 0.0786], ["C", "8f", 0.0682, 0.3317, 0.9845], ["C", "8f", 0.0728, 0.1677, 0.5361], ["C", "8f", 0.0814, 0.1581, 0.4416], ["N", "8f", 0.0142, 0.2313, 0.3849], ["H", "8f", 0.0098, 0.2652, 0.852], ["H", "8f", 0.1279, 0.4015, 0.9579], ["H", "8f", 0.1422, 0.0922, 0.4089], ["Br", "8f", 0.1588, 0.0598, 0.6134], ["Cl", "8f", 0.1424, 0.4075, 0.1536], ["Cl", "8f", 0.2374, 0.359, 0.7563]], "relaxed_in": "r²SCAN+rVV10", "starting_structure": "a measured one from the Crystallography Open Database"}, "ground_state": {"method": "r²SCAN+rVV10", "program": "dft", "energy_above_hull_meV_per_atom": 255}, "notes_on_the_results": {"notes": ["By their coarse meshes of k-points, the list's energies can be several meV off.", "Spins are opposed in half of the Cu–Cu pairs at 7.49 Å and in all at 7.95 Å. The spins form alternating (111) layers, 6.1 Å apart. With its spins parallel, the net moment is 1.00 μB per formula unit, which counts the spin outside the spheres too. The spins lie 7.5 Å or more apart and hardly couple, so they would be paramagnetic at all but the lowest temperatures.", "This is the lowest state found from ten collinear starts. The list's distances and energies, per Cu, are from rougher runs with fewer k-points, on the structure relaxed from parallel spins. With the full k-points, and relaxed only where that promised a gain, this state lies 1.6 meV per Cu below parallel spins. Relaxing this order promised next to no gain, so its structure is the one to which the parallel start relaxed. The list leaves out further states, from −0.2 up."]}}